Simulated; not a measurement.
{"formula": "KCuPu2Cl8", "space_group": "P-1", "property": "band gap", "method": {"name": "HSE06, without phonons or spin–orbit coupling", "program": "dft", "known_error": "We have no test on such magnets, and in our tests on four magnetic dioxides of actinides HSE06 missed the measured gap by 0.3 eV on average."}, "notes": ["Spin–orbit coupling, which is left out, splits a partly filled f shell, and may change this gap markedly.", "Coordinates of k are in the reciprocal axes of the conventional cell.", "The remaining notes are on the crystal's structure and ground state.", "r²SCAN binds monovalent Cu in halides too weakly against divalent Cu and the metal, by 0.3 to 0.5 eV for each Cu atom in our tests against measurement. So it makes the real CuCl, CuBr and CuI unstable, and halides with less Cu too stable.", "A partly filled 5f shell has several states in r²SCAN, and a calculation can end in one that is up to 0.1 eV per atom above the lowest, with another gap and another ranking of the magnetic orders.", "r²SCAN puts the filled 5f levels of plutonium too high and the empty ones too low, so the real gap may be much wider than r²SCAN's, as it was by 1.5 to 2 eV in our tests of three dioxides.", "r²SCAN+rVV10 can choose the wrong magnetic order, or give one to a crystal that really has none."], "caution": "The crystal's structure or ground state is in some doubt; see the notes after the results.", "structure": {"cell": {"a": 5.164, "b": 7.211, "c": 8.828, "alpha": 98.01, "beta": 90.38, "gamma": 96.27}, "sites": [["K", "1a", 0, 0, 0], ["Cu", "1b", 0, 0, 0.5], ["Pu", "2i", 0.4396, 0.4768, 0.7417], ["Cl", "2i", 0.0392, 0.1734, 0.7136], ["Cl", "2i", 0.0418, 0.3708, 0.2372], ["Cl", "2i", 0.4601, 0.7346, 0.5347], ["Cl", "2i", 0.4633, 0.7314, 0.0187]], "relaxed_in": "r²SCAN+rVV10", "starting_structure": "a calculated one from the Alexandria database"}, "values": {"band_gap_eV": 2.76, "gap_type": "direct", "valence_top_at": "zone-boundary point k = (0.5, 0, 0)", "conduction_bottom_at": "zone-boundary point k = (0.5, 0, 0)", "least_direct_gap_eV": 2.76, "band_gap_with_spin_orbit_eV": null}, "ground_state": {"method": "r²SCAN+rVV10", "program": "dft", "energy_above_hull_meV_per_atom": 66, "band_gap_eV": 0.73, "band_gap_with_spin_orbit_eV": 0.64, "magnetic_order": "ferromagnetic", "kind_of_order_is_decided_in_this_method": false}, "notes_on_the_results": {"notes": ["Both edges belong to the majority spin.", "The valence bands are as high at the zone-boundary point k = (0.5, 0, −0.5), to within 0.01 eV.", "HSE06 with spin–orbit coupling isn't set up here for magnets. The change that the coupling makes in r²SCAN+rVV10 would leave a gap of 2.68 eV, but what it does to this partly filled shell there needn't hold in HSE06.", "The remaining notes are on the crystal's structure and ground state.", "The crystal's relaxation moved far from the starting structure.", "The crystal's strongest bonds, judged by their lengths, formed layers before its relaxation, and now form a three-dimensional network.", "The ground state's moments on plutonium are the spins alone, without the orbital moments that spin–orbit coupling brings. The real moments on plutonium, and their order, may be quite different, or they may vanish.", "The magnetic order is undecided, since the lowest states are too close to rank with confidence."]}, "run_times": {"this_property": ["HSE06 single point with band energies, 2 runs (12 atoms, 24 k-points, bands at 5 k-points, spin-polarised): 18 to 19 min each on 16 vCPUs (Intel Xeon).", "PBEsol+U single point, 2 runs (12 atoms, 8 k-points, spin-polarised): 20 to 30 s each on 4 vCPUs (Intel Xeon).", "PBEsol+U search for the lowest filling of the orbitals (12 atoms, 8 k-points, spin-polarised, light settings): 65 s on 4 vCPUs (Intel Xeon).", "Together these used 9.8 vCPU-hours."]}}